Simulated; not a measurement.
{"formula": "Ca2Pt3O8", "space_group": "C2/m", "property": "band gap under pressure", "method": {"name": "r²SCAN, from cells of slightly less and more volume with the shape and atoms relaxed, at 0 K", "program": "dft", "known_error": "In our tests of r²SCAN on nine mostly stiff crystals without moments, the gap's dE/d ln V was on average 1.0 eV from the measured one and its dE/dP 7 meV per GPa, though a soft crystal's error per GPa can be many times that."}, "notes": ["The slopes leave out spin–orbit coupling, which can change them.", "The remaining notes are on the crystal's structure and ground state.", "In our tests on compounds of Rh, Ir, Pd, Pt or Au with oxygen or a halogen, the gap in r²SCAN was typically 30 to 50% narrower than HSE06's, which may itself be too wide."], "structure": {"cell": {"a": 11.018, "b": 6.231, "c": 5.289, "beta": 110.29}, "sites": [["Ca", "4i", 0.2812, 0, 0.8451], ["Pt", "2a", 0, 0, 0], ["Pt", "4h", 0, 0.2537, 0.5], ["O", "4i", 0.097, 0, 0.4056], ["O", "4i", 0.3989, 0, 0.5644], ["O", "8j", 0.1083, 0.223, 0.8951]], "relaxed_in": "r²SCAN", "starting_structure": "a calculated one from the Alexandria database"}, "values": {"gap_slope_with_pressure_meV_per_GPa": 9.1, "gap_slope_with_log_volume_eV": -1.17, "least_direct_gap_slope_with_log_volume_eV": -1.31, "hydrostatic_bulk_modulus_GPa": 128}, "ground_state": {"method": "r²SCAN", "program": "dft", "energy_above_hull_meV_per_atom": 19, "band_gap_eV": 1.74, "band_gap_with_spin_orbit_eV": 1.78, "magnetic_order": "none"}, "notes_on_the_results": {"notes": ["With 2% less and more volume (steps of 0.02 in ln V), and the shape and atoms relaxed, the pressure changes by +2.69 and −2.44 GPa, which is a bulk modulus of 128 GPa. Each 1% of volume changes a by 0.46%, b by 0.24% and c by 0.24%, and the angles too.", "The r²SCAN gap changes by +23 meV when squeezed and by −24 meV when stretched, so dE/d ln V is −1.17 eV and dE/dP is 9.1 meV per GPa.", "The least direct gap changes by +26 meV when squeezed and by −27 meV when stretched, so its dE/d ln V is −1.31 eV and its dE/dP is 10.2 meV per GPa.", "The remaining notes are on the crystal's structure and ground state.", "The crystal lies 19 meV per atom above another structure of this formula, a measured one (COD 1541069) in space group R-3m."]}, "run_times": {"this_property": ["r²SCAN relaxation in a fixed cell, 7 runs (13 atoms, 216 k-points): from 10 s (3 steps) to 19 s (4 steps) on 16 vCPUs (AMD EPYC), summing to 91 s.", "r²SCAN single point with band energies, 3 runs (13 atoms, 60 k-points): from 14 s (bands at 69 k-points) to 17 s (bands at 81 k-points) on 4 vCPUs (AMD EPYC), summing to 45 s.", "Together these used 27 vCPU-minutes."]}}